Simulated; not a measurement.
{"formula": "Zr6InGa", "space_group": "Pm-3", "property": "orbital make-up of the electronic states", "method": {"name": "r²SCAN, with Löwdin's projections of the states", "program": "our DFT code", "known_error": "In our tests on 61 crystals, our DFT code and VASP agreed within 0.05 eV on a centre and 1 point on a share nine times in ten, but another choice of orbitals often changes a share by 10 to 60% of itself, and typically moves a centre by 0.1 eV, or by 0.3 for an early metal's d and 0.7 for a metal's p."}, "notes": ["Our DFT code projects the states on free atoms' orbitals, made orthogonal by Löwdin's method, and our own script averages over energy, so counts and shares are approximate.", "A shell's centre is the mean energy of the middle 80% of its filled states, over all its element's atoms, and its marks are the means around their 10% and 90% points. Its count includes its share of the bonds, so a formally empty shell has one too.", "Energies are from the Fermi level, and states are counted down to −17 eV. A shell may have gaps between its marks, so its centre is a mean and needn't be a level. Weight in a distant band can pull a mark far out, and the centre too.", "Densities of states are of both spins, and are converged to about 5%, except beside narrow peaks and in dips. Those at the Fermi level are averaged over about 0.1 eV, so beside a steep edge they take in its tail.", "The rest of the states lies in shells that aren't named, such as most elements' outer s, or in no orbital, as between the atoms. Most metals' empty p shells aren't projected on, so their neighbours' counts and shares take in part of that weight.", "These states are calculated without spin–orbit coupling, which would split In 5p."], "caution": "The crystal's structure or ground state is in some doubt; see the notes after the results.", "structure": {"cell": {"a": 5.575}, "sites": [["Zr", "6f", 0.253, 0, 0.5], ["In", "1a", 0, 0, 0], ["Ga", "1b", 0.5, 0.5, 0.5]], "relaxed_in": "r²SCAN", "starting_structure": "a calculated one from the Alexandria database"}, "values": {"filled_shells": {"Zr 4d": {"electrons_per_atom": 3.1, "centre_eV": -1.51, "lower_mark_eV": -3.6, "upper_mark_eV": -0.4}, "In 5s": {"electrons_per_atom": 1.1, "centre_eV": -6.41, "lower_mark_eV": -7.1, "upper_mark_eV": -4.3}, "In 5p": {"electrons_per_atom": 2.5, "centre_eV": -2.39, "lower_mark_eV": -3.8, "upper_mark_eV": -1.0}, "Ga 4s": {"electrons_per_atom": 1.2, "centre_eV": -6.73, "lower_mark_eV": -7.3, "upper_mark_eV": -4.8}, "Ga 4p": {"electrons_per_atom": 2.5, "centre_eV": -2.29, "lower_mark_eV": -3.7, "upper_mark_eV": -1.0}}, "states_at_the_fermi_level_per_eV_per_atom": 1.07, "mean_states_per_eV_per_atom_in_ranges_from_the_fermi_level": {"−1.5 to 0 eV": 1.04, "−0.3 to 0 eV": 0.53, "0 to 0.3 eV": 1.51, "0 to 1.5 eV": 0.93}, "shares_at_the_fermi_level_percent": {"Zr 4d": 84, "In 5p": 4, "Ga 4p": 4, "the rest": 8}, "states_at_the_fermi_level_per_eV_per_atom_of_its_element": {"Zr 4d": 1.19, "In 5s": 0.032, "In 5p": 0.35, "Ga 4s": 0.034, "Ga 4p": 0.33}}, "ground_state": {"method": "r²SCAN", "program": "our DFT code", "energy_above_hull_meV_per_atom": 52, "magnetic_order": "none"}, "notes_on_the_results": {"notes": ["Within 1.5 eV of the Fermi level the density of states, per eV and atom and averaged over about 0.1 eV, is highest (1.80) at +0.55 eV. It stays above half of that from −0.08 to +0.78 eV. Within 1.5 eV of the Fermi level it is lowest (0.26) at +1.20 eV.", "The remaining notes are on the crystal's structure and ground state.", "Another structure of this formula, one from Alexandria in space group P4/mmm, lies 26 meV per atom below the crystal."]}, "run_times": {"this_property": ["Our DFT code, r²SCAN single point with density of states (8 atoms, 7×7×7 k-mesh, 12×12×12 k-mesh for the density of states): 38 s on 4 vCPUs (Intel Xeon)."]}}